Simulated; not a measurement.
{"formula": "FeCo2", "space_group": "P2/m", "property": "band gap", "method": {"name": "HSE06, without phonons or spin–orbit coupling", "program": "dft", "known_error": "In our tests HSE06 closed several narrow gaps, of up to 0.3 eV, and an optical one of 0.75 eV. A zero can also be false where the real crystal has a lower symmetry."}, "notes": ["The remaining notes are on the crystal's structure and ground state.", "r²SCAN puts the magnetic metals Cr, Fe and Co too low in energy beside many of their compounds, so one that has been made can seem unstable, most of all where that element is among its competing phases.", "r²SCAN can give a metal moments that are too large, or that the real one lacks, and can choose the wrong order."], "caution": "The crystal's structure or ground state is in some doubt; see the notes after the results.", "values": {"band_gap_eV": 0.0}, "structure": {"cell": {"a": 2.446, "b": 3.986, "c": 6.915, "beta": 89.86}, "sites": [["Fe", "2m", 0.331, 0, 0.3314], ["Co", "1a", 0, 0, 0], ["Co", "1f", 0, 0.5, 0.5], ["Co", "2n", 0.3396, 0.5, 0.8342]], "relaxed_in": "r²SCAN", "starting_structure": "a calculated one from the Alexandria database"}, "ground_state": {"method": "r²SCAN", "program": "dft", "energy_above_hull_meV_per_atom": 58, "band_gap_eV": 0.0, "magnetic_order": "ferromagnetic"}, "notes_on_the_results": {"notes": ["Neither spin has a gap at the Fermi level in HSE06.", "The remaining notes are on the crystal's structure and ground state.", "Another structure of this formula, one from Alexandria in space group P4/mmm, lies 46 meV per atom below the crystal."]}, "run_times": {"this_property": ["HSE06 single point with band energies (6 atoms, 240 k-points, bands at 9 k-points, spin-polarised): 89 s on 16 vCPUs (Intel Xeon).", "HSE06 single point (6 atoms, 240 k-points, spin-polarised): 30 s on 16 vCPUs (Intel Xeon).", "Together these used 32 vCPU-minutes."]}}